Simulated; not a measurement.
{"formula": "Be2GeSiAs4", "space_group": "I-4", "property": "quasiparticle band gap", "method": {"name": "G₀W₀ from r²SCAN, without phonons or spin–orbit coupling, but for the values that name the coupling", "program": "dft", "known_error": "In our tests on 44 semiconductors without heavy atoms, none an oxide, G₀W₀ from r²SCAN missed the measured band gap by 0.15 eV on average, and was more often too wide."}, "notes": ["For the gap with spin–orbit coupling, each band edge is moved as the coupling moves it in r²SCAN.", "The DFT code gives the quasiparticle levels, and our own scripts extrapolate them in plane waves and k-points and interpolate them onto a denser mesh of k-points.", "Coordinates of k are in the reciprocal axes of the conventional cell."], "caution": "Some of these results are doubtful; see the notes after them.", "structure": {"cell": {"a": 5.367, "c": 10.745}, "sites": [["Be", "2a", 0, 0, 0], ["Be", "2c", 0, 0.5, 0.25], ["Ge", "2b", 0, 0, 0.5], ["Si", "2d", 0, 0.5, 0.75], ["As", "8g", 0.2274, 0.2441, 0.1273]], "relaxed_in": "r²SCAN", "starting_structure": "a calculated one from the Open Quantum Materials Database"}, "values": {"band_gap_eV": 1.55, "gap_type": "indirect", "valence_top_at": "Γ", "conduction_bottom_at": "zone-boundary point k = (0, 0, 1)", "least_direct_gap_eV": 1.97, "least_direct_gap_at": "Γ", "numerical_error_eV": 0.07, "quasiparticle_weight_at_valence_top": 0.79, "quasiparticle_weight_at_conduction_bottom": 0.79, "gap_between_the_same_states_in_r²SCAN_eV": 0.87, "gap_between_the_same_states_with_bare_exchange_eV": 5.7, "band_gap_with_spin_orbit_eV": 1.45, "least_direct_gap_with_spin_orbit_eV": 1.87}, "ground_state": {"method": "r²SCAN", "program": "dft", "energy_above_hull_meV_per_atom": 0, "band_gap_eV": 0.87, "magnetic_order": "none"}, "notes_on_the_results": {"notes": ["Those differ slightly, which adds to the error of any difference between the runs, and can by itself fail a check.", "On 75 k-points, with the screening and the empty bands cut off at 100 eV, G₀W₀'s gap is an unconverged 1.36 eV. Extrapolating the mesh, from 32 and 75 points, changes that by +0.02 eV. Extrapolating the basis, by runs with harder PAW files and cutoffs of up to 260 eV on a coarser mesh, and by a remainder that is fitted to higher cutoffs in small cells, changes it by +0.17 eV. The numerical error is about ±0.07 eV, mostly from the basis."]}, "run_times": {"this_property": ["G₀W₀@r²SCAN quasiparticle energies with their ground state, 2 runs (8 atoms, 392 bands, 100 eV screening cutoff): 9 s (4 k-points) and 36 s (32 k-points) on 4 vCPUs (Intel Xeon).", "G₀W₀@r²SCAN quasiparticle energies with their ground state (8 atoms, 75 k-points, 392 bands, 100 eV screening cutoff): 30 s on 16 vCPUs (Intel Xeon).", "G₀W₀@r²SCAN quasiparticle energies with their ground state, 3 runs (8 atoms, 4 k-points): from 81 s (421 bands, 105 eV screening cutoff) to 15 min (1,516 bands, 260 eV screening cutoff) on 4 vCPUs (Intel Xeon), summing to 19 min.", "r²SCAN single point with band energies (8 atoms, 128 k-points, bands at 12 k-points): 10 s on 4 vCPUs (Intel Xeon).", "r²SCAN+SOC single point with band energies (8 atoms, 5×5×5 k-mesh, with a search for the band edges over many further k-points): 11 s on 16 vCPUs (Intel Xeon).", "Together these used 89 vCPU-minutes."]}}